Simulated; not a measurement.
{"material": "amorphous SiO₂/largely crystalline HfO₂ with an oxide layer of 50% C and 50% Sr", "family": "dipole layers between amorphous silica and largely crystalline hafnia", "design": {"dopant": "C", "codopant": "Sr", "share": 50}, "added_cations_1e14_per_cm2": {"C": 3.63, "Sr": 3.63}, "method": "Learned potentials made this structure. NEP89 quenched the two films, and PET-MAD relaxed them, and then, with every mass set to 25 u, melted the middle of the stack at 5000 K, held it at 3200 K for 4.5 ps, cooled it to 1400 K in 9 ps and then to 100 K, and relaxed it. r²SCAN at 500 eV (PAW, Γ point, dipole correction) then relaxed it for up to 12 steps, towards 0.12 eV/Å. Atoms tagged 0 stayed where the potentials put them, and those tagged 2 moved as one body. The undoped stacks' and crystalline oxides' values were calculated beforehand in the DFT code, with the same PAW files. A threshold shift is the vacuum step of a blank, which is the same stack with a layer of HfO₂, less this stack's. In trials with C alone, no chain of bonds joined the silica to the hafnia in 12 of 16 cells. The shift of such a cell is that of two separate faces with the oxide between them, and not of a bonded gate stack. About half of the carbon was free CO₂.", "check_against_measurements": "This method missed its check: for six elements, differences between mean shifts were 0.32 V off, where 0.25 was allowed and predicting no change gives 0.44. That supports a large change's direction, and not its size. The other quantities are unchecked. No measured shift was compared for C. Measured with Sr alone, in other stacks: the most negative of five caps of unknown dose (Kirsch et al., Applied Physics Letters, 2008), whose shifts were 0.25 to 0.6 V in size (Sivasubramani et al., VLSI Symposium 2007).", "limits": "There is no silicon channel, gate metal or fixed charge, and the layer was put at the interface by hand. The potentials have no explicit long-range electrostatics. PET-MAD's energies favour large dipoles more than r²SCAN's do, so it probably exaggerates differences between layers. The slab's free faces can set its gap. The melt's height is fixed by an assumed volume for each oxide, which the added thickness mostly repeats.", "note": "This is one small glass. Its step scatters from glass to glass by 0.6 to 1.2 V, depending on the layer, so only the mean of many is a prediction. A state's shares are as the DFT code divides it among the atoms, and another division would give other shares.", "zero_of_the_shifts": "The blank only adds HfO₂ to HfO₂, which should shift nothing, yet its vacuum step lies 0.26 ± 0.05 V from that of the stack with no layer, for an unknown cause. So the zero of these shifts is unsure by about that much, and those from the blank were mostly more negative than the measured ones.", "threshold_shift_of_all_cells_V": {"mean": -0.908, "standard_error": 0.102, "cells": 125, "mean_from_the_stack_with_no_layer": -0.639}, "r2SCAN": {"vacuum_step_hafnia_less_silica_eV": -0.997, "slab_gap_eV": 3.872, "highest_filled_state_shares": {"O": 0.94, "Si": 0.05, "Hf": 0.0, "C": 0.0, "Sr": 0.02}, "lowest_empty_state_shares": {"O": 0.5, "Si": 0.01, "Hf": 0.33, "C": 0.01, "Sr": 0.14}, "threshold_shift_V": -0.523, "largest_force_left_eV_per_angstrom": 0.155, "dopants": {"C": {"effective_coordination_number": 2.66, "oxygen_bond_angstrom": 1.248, "share_of_its_oxygens_on_Si": 0.27, "share_of_its_oxygens_on_Hf": 0.27}, "Sr": {"effective_coordination_number": 5.5, "oxygen_bond_angstrom": 2.492, "share_of_its_oxygens_on_Si": 0.47, "share_of_its_oxygens_on_Hf": 0.32}}, "Si_O_Si_bridges": 44, "oxygens_on_one_Si": 8, "O_O_bonds": 0}, "structure_from_the_learned_potentials": {"cell_angstrom": [10.5, 10.5, 30.0], "elements": "O Si O Si O O O Si O O Si Si O O Si Si O Si O Si O O O O O O Si O O Si Si O Si O O O O O O O O O Si O Si Si Si Si O O O O O O O O Si Si O O O O Si Si O O Si O O O O Si O O Hf O Hf O O O O O O O Hf Hf O Hf O O O O O O O O O O O Hf O Hf O O O Hf Hf O Hf O Hf O O O O Hf O O O O O Hf Hf Hf O Hf O Hf O O O O O Hf Hf O Hf Hf Hf O Hf O Hf O O O C O O Sr O C Sr O O O C O O Sr C O Sr O", "tags": "10011010111001110001011000111001110010000001100101111000100010110011111012112111111111122212211122222221211122212221212122211111222121122221112211111111111111111111", "positions_angstrom": [[4.522, 3.17, 11.75], [8.084, 5.656, 6.718], [2.458, 1.23, 7.914], [1.813, 0.474, 12.049], [4.053, 6.133, 10.077], [4.621, 7.228, 5.623], [2.584, 2.855, 9.937], [8.967, 0.831, 7.303], [3.328, 6.626, 12.786], [5.142, 8.708, 10.738], [2.926, 3.137, 11.476], [7.81, 8.662, 6.92], [7.625, 8.585, 8.553], [8.561, 7.129, 10.75], [3.004, 6.163, 11.334], [6.421, 9.105, 9.747], [8.011, 5.58, 8.347], [2.859, 3.557, 5.885], [8.404, 7.239, 6.391], [8.115, 4.142, 12.006], [5.014, 1.647, 7.361], [9.204, 8.492, 13.027], [9.606, 5.377, 15.162], [6.356, 9.006, 6.288], [0.539, 3.223, 8.083], [4.599, 8.04, 8.087], [5.765, 2.212, 11.322], [9.22, 3.843, 13.158], [7.143, 5.385, 12.621], [5.016, 5.669, 6.037], [3.93, 6.607, 8.513], [7.422, 9.422, 11.003], [1.232, 7.395, 9.323], [2.351, 4.641, 11.658], [9.648, 1.973, 6.354], [4.716, 5.544, 7.615], [1.092, 0.725, 10.605], [10.43, 6.488, 9.071], [6.643, 5.344, 5.953], [5.637, 10.237, 8.876], [2.336, 6.854, 8.271], [2.965, 3.714, 7.497], [6.07, 1.26, 8.508], [7.153, 2.858, 11.872], [4.724, 9.739, 12.008], [10.417, 3.417, 6.564], [4.815, 8.59, 6.557], [10.485, 9.069, 13.919], [9.85, 0.458, 8.597], [9.867, 9.504, 10.887], [8.932, 8.236, 16.535], [2.235, 2.017, 12.433], [1.706, 7.041, 10.835], [3.967, 4.629, 5.29], [7.546, 1.38, 7.861], [0.984, 8.976, 9.162], [8.722, 8.587, 11.46], [3.644, 0.997, 6.772], [3.87, 9.921, 6.342], [9.304, 4.615, 6.333], [5.466, 0.71, 11.774], [1.226, 3.705, 5.582], [8.964, 5.985, 9.647], [8.8, 4.059, 14.798], [8.76, 9.914, 6.515], [3.258, 1.998, 5.526], [0.185, 10.224, 9.739], [5.262, 1.311, 16.059], [5.93, 2.285, 9.719], [8.84, 4.658, 10.643], [0.816, 10.3, 13.182], [2.073, 2.758, 8.449], [5.861, 6.172, 14.266], [3.253, 9.147, 22.888], [8.48, 3.82, 19.455], [8.515, 7.81, 20.908], [1.501, 8.033, 23.173], [3.24, 7.77, 19.063], [1.54, 0.009, 20.947], [3.308, 4.985, 19.012], [8.654, 10.324, 17.126], [10.35, 7.817, 19.016], [5.011, 2.541, 21.017], [1.61, 3.418, 15.013], [3.267, 1.166, 20.573], [3.261, 6.368, 20.54], [4.996, 0.01, 20.883], [10.251, 0.12, 24.276], [8.5, 4.218, 24.702], [4.999, 4.217, 24.71], [2.14, 5.425, 15.842], [8.503, 1.412, 24.651], [1.503, 9.472, 24.7], [5.008, 7.785, 21.024], [7.138, 4.417, 14.663], [1.476, 5.283, 20.721], [10.25, 9.148, 22.887], [8.5, 9.47, 24.702], [5.0, 6.66, 24.652], [3.252, 5.367, 24.278], [10.248, 1.37, 22.692], [3.253, 0.117, 24.279], [1.498, 6.661, 24.645], [8.55, 0.005, 20.588], [1.497, 1.413, 24.649], [10.304, 1.152, 20.522], [10.221, 6.43, 20.542], [10.207, 2.539, 19.018], [6.751, 0.118, 24.278], [3.253, 3.898, 22.887], [8.499, 2.782, 23.176], [0.039, 10.333, 18.91], [6.747, 3.898, 22.889], [3.253, 1.371, 22.696], [5.001, 9.468, 24.706], [1.567, 3.824, 19.297], [6.746, 6.621, 22.696], [3.262, 10.239, 19.028], [6.748, 9.149, 22.886], [1.483, 2.542, 20.972], [10.25, 6.62, 22.692], [8.5, 8.033, 23.176], [6.749, 5.366, 24.28], [1.564, 9.096, 19.521], [6.632, 10.242, 18.994], [8.429, 9.112, 19.132], [6.729, 7.806, 19.03], [4.987, 9.072, 19.467], [1.504, 4.219, 24.702], [3.252, 6.621, 22.695], [5.004, 1.411, 24.654], [8.528, 2.513, 21.034], [8.502, 6.659, 24.646], [5.027, 3.819, 19.402], [6.781, 6.418, 20.529], [10.252, 3.896, 22.887], [5.001, 8.03, 23.177], [1.502, 2.782, 23.175], [10.252, 5.367, 24.275], [1.495, 7.77, 21.054], [6.761, 1.13, 20.539], [6.782, 2.527, 19.107], [5.0, 2.78, 23.179], [6.749, 1.372, 22.694], [1.446, 3.761, 17.187], [0.901, 7.921, 14.522], [6.676, 5.368, 13.875], [3.105, 10.052, 11.814], [3.269, 2.521, 19.095], [0.05, 1.602, 16.666], [6.788, 4.989, 19.016], [1.776, 4.194, 15.985], [0.124, 6.527, 16.874], [5.068, 3.414, 17.012], [10.139, 5.068, 18.934], [9.742, 9.923, 15.228], [5.182, 2.354, 16.53], [8.504, 5.249, 20.882], [8.893, 2.842, 15.776], [0.933, 5.569, 13.55], [9.066, 9.456, 16.305], [5.029, 5.274, 20.823], [3.96, 7.615, 14.667], [4.994, 9.207, 13.456]]}, "structure_after_r2SCAN": {"cell_angstrom": [10.5, 10.5, 30.0], "elements": "O Si O Si O O O Si O O Si Si O O Si Si O Si O Si O O O O O O Si O O Si Si O Si O O O O O O O O O Si O Si Si Si Si O O O O O O O O Si Si O O O O Si Si O O Si O O O O Si O O Hf O Hf O O O O O O O Hf Hf O Hf O O O O O O O O O O O Hf O Hf O O O Hf Hf O Hf O Hf O O O O Hf O O O O O Hf Hf Hf O Hf O Hf O O O O O Hf Hf O Hf Hf Hf O Hf O Hf O O O C O O Sr O C Sr O O O C O O Sr C O Sr O", "tags": "10011010111001110001011000111001110010000001100101111000100010110011111012112111111111122212211122222221211122212221212122211111222121122221112211111111111111111111", "positions_angstrom": [[4.612, 3.232, 11.716], [8.084, 5.656, 6.718], [2.458, 1.23, 7.914], [1.926, 0.581, 11.903], [4.091, 6.182, 10.077], [4.621, 7.228, 5.623], [2.627, 2.967, 9.914], [8.967, 0.831, 7.303], [3.349, 6.823, 12.761], [5.238, 8.717, 10.773], [3.016, 3.237, 11.449], [7.81, 8.662, 6.92], [7.625, 8.585, 8.553], [8.619, 7.202, 10.73], [3.066, 6.254, 11.344], [6.468, 9.139, 9.748], [8.011, 5.58, 8.347], [2.859, 3.557, 5.885], [8.404, 7.239, 6.391], [8.157, 4.206, 12.007], [5.014, 1.647, 7.361], [9.303, 8.57, 12.98], [9.68, 5.719, 15.081], [6.356, 9.006, 6.288], [0.539, 3.223, 8.083], [4.599, 8.04, 8.087], [5.844, 2.252, 11.312], [9.258, 4.014, 13.186], [7.148, 5.451, 12.523], [5.016, 5.669, 6.037], [3.93, 6.607, 8.513], [7.498, 9.515, 10.96], [1.231, 7.396, 9.317], [2.463, 4.731, 11.705], [9.648, 1.973, 6.354], [4.716, 5.544, 7.615], [1.186, 0.814, 10.465], [10.43, 6.488, 9.071], [6.643, 5.344, 5.953], [5.637, 10.237, 8.876], [2.336, 6.854, 8.271], [2.965, 3.714, 7.497], [6.07, 1.26, 8.508], [7.233, 2.894, 11.874], [4.78, 9.8, 11.989], [10.417, 3.417, 6.564], [4.815, 8.59, 6.557], [10.556, 9.305, 13.796], [9.85, 0.458, 8.597], [9.928, 9.614, 10.891], [8.853, 8.607, 16.035], [2.324, 2.095, 12.369], [1.707, 7.045, 10.829], [3.967, 4.629, 5.29], [7.546, 1.38, 7.861], [0.984, 8.976, 9.162], [8.784, 8.67, 11.426], [3.644, 0.997, 6.772], [3.87, 9.921, 6.342], [9.304, 4.615, 6.333], [5.565, 0.751, 11.761], [1.226, 3.705, 5.582], [8.964, 6.017, 9.64], [8.884, 4.378, 14.807], [8.76, 9.914, 6.515], [3.258, 1.998, 5.526], [0.239, 10.268, 9.708], [5.844, 2.234, 15.83], [5.974, 2.306, 9.705], [8.876, 4.704, 10.638], [0.911, 10.434, 12.992], [2.073, 2.758, 8.449], [5.889, 6.377, 14.106], [3.735, 9.988, 22.714], [8.949, 4.611, 19.27], [9.011, 8.624, 20.772], [1.983, 8.874, 23.0], [3.718, 8.591, 18.876], [2.008, 0.823, 20.756], [3.762, 5.804, 18.816], [9.082, 10.596, 17.01], [10.778, 8.588, 18.79], [5.5, 3.37, 20.852], [1.643, 3.885, 14.885], [3.738, 1.978, 20.406], [3.729, 7.193, 20.351], [5.457, 0.833, 20.718], [10.734, 0.96, 24.103], [8.982, 5.058, 24.529], [5.481, 5.058, 24.536], [2.222, 5.899, 15.667], [8.985, 2.252, 24.478], [1.986, 10.312, 24.526], [5.47, 8.612, 20.853], [7.224, 4.706, 14.646], [1.956, 6.102, 20.542], [10.733, 9.988, 22.713], [8.982, 10.31, 24.529], [5.483, 7.501, 24.479], [3.735, 6.208, 24.105], [10.73, 2.211, 22.518], [3.735, 0.957, 24.105], [1.98, 7.502, 24.472], [9.013, 0.846, 20.511], [1.979, 2.254, 24.475], [10.761, 1.97, 20.383], [10.713, 7.227, 20.354], [10.629, 3.3, 18.863], [7.234, 0.958, 24.105], [3.736, 4.738, 22.714], [8.982, 3.622, 23.003], [0.434, 11.117, 18.782], [7.229, 4.739, 22.715], [3.735, 2.211, 22.523], [5.484, 10.309, 24.532], [2.041, 4.613, 19.119], [7.228, 7.462, 22.523], [3.721, 11.058, 18.856], [7.231, 9.99, 22.713], [1.954, 3.364, 20.791], [10.733, 7.46, 22.518], [8.982, 8.873, 23.002], [7.232, 6.207, 24.107], [2.025, 9.912, 19.332], [7.128, 11.071, 18.874], [8.906, 9.924, 19.091], [7.207, 8.625, 18.9], [5.466, 9.904, 19.308], [1.986, 5.06, 24.528], [3.734, 7.461, 22.521], [5.487, 2.252, 24.481], [8.985, 3.355, 20.871], [8.985, 7.499, 24.473], [5.499, 4.64, 19.228], [7.252, 7.225, 20.361], [10.734, 4.736, 22.714], [5.483, 8.871, 23.004], [1.985, 3.622, 23.001], [10.734, 6.208, 24.102], [1.961, 8.6, 20.858], [7.22, 1.969, 20.386], [7.246, 3.342, 18.931], [5.482, 3.621, 23.005], [7.232, 2.213, 22.521], [1.918, 4.162, 17.049], [0.987, 8.222, 14.494], [6.716, 5.56, 13.78], [3.201, 10.151, 11.643], [3.776, 3.338, 18.95], [0.315, 2.095, 16.59], [7.265, 5.813, 18.841], [1.954, 4.646, 15.841], [0.189, 7.134, 16.645], [5.496, 4.276, 16.876], [10.66, 5.82, 18.756], [9.865, 10.321, 14.976], [5.699, 3.244, 16.354], [8.997, 6.076, 20.674], [8.993, 3.248, 15.884], [0.907, 5.906, 13.401], [9.209, 9.791, 16.029], [5.492, 6.102, 20.634], [3.979, 7.727, 14.725], [4.958, 9.342, 13.47]]}, "run_times": ["melt and quench of 2 cells with the learned potential PET-MAD, 64 runs (164 atoms): 3,120 to 6,365 s each on 4 vCPUs (AMD EPYC, Intel Xeon).", "r²SCAN relaxation, 126 runs (164 atoms): 110 to 1,113 s each on 16 vCPUs (AMD EPYC, Intel Xeon).", "HSE06 single point, 4 runs (164 atoms): 417 to 576 s each on 16 vCPUs (AMD EPYC)."]}